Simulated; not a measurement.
{"formula": "HgIn4As4Se", "space_group": "R3m", "property": "point defect", "of": {"defect": "N on Se's site"}, "method": {"name": "r²SCAN+rVV10 supercell at one k-point, searched from several starting structures in PBEsol, corrected for its size, and set against HSE06's band edges", "program": "VASP 6.6.1, with our DFT code for the band edges and the permittivity, and pydefect 0.10.1 for the correction", "known_error": "Twenty-four acceptors' levels were 0.26 eV from measured ones on average, and mostly too deep; formation energies were 0.5 eV off for Schottky and Frenkel pairs, nearly all in halides, and a like calculation of neutral oxygen vacancies was 0.8 eV off; those tests had no host whose gap r²SCAN closes."}, "notes": ["Charges from +1 to −1 were calculated, in a supercell of 70 atoms whose images lie 11.4 Å apart. There, at one mean-value k-point, away from Γ, VASP relaxed ten defect structures with PBEsol, and then, with r²SCAN+rVV10, the best at each charge that the defect held. A relaxation stops, often at its first step in the second functional, once it is predicted to gain under 4 meV more in the first or 8 meV in the second, and that gain is counted. One that runs out of steps may have up to 50 meV left. The size correction (after Kumagai and Oba) uses a static permittivity of 14.5 to 15.3 by axis, from our DFT code's perturbation theory with r²SCAN. That functional gives this crystal next to no gap, so the permittivity is a rough one, from a coarse k-mesh that avoids the points of high symmetry.", "N₂ is taken as no richer than at 1000 K and 1 bar, and all else is at 0 K."], "caution": "Some of these results are doubtful; see the notes after them.", "structure": {"cell": {"a": 4.304, "c": 52.931}, "sites": [["Hg", "3a", 0, 0, 0], ["In", "3a", 0, 0, 0.1972], ["In", "3a", 0, 0, 0.3978], ["In", "3a", 0, 0, 0.5965], ["In", "3a", 0, 0, 0.7975], ["As", "3a", 0, 0, 0.0483], ["As", "3a", 0, 0, 0.2471], ["As", "3a", 0, 0, 0.4477], ["As", "3a", 0, 0, 0.8474], ["Se", "3a", 0, 0, 0.6458]], "relaxed_in": "r²SCAN+rVV10", "starting_structure": "a calculated one, made by putting other elements into a structure from the Materials Project or the Crystallography Open Database and relaxing it with the learned potential PET-OMat"}, "values": {"host_band_gap_eV": 0.3, "stable_charges": [0, -1], "transition_levels": [{"charges": "0/-1", "above_valence_band_eV": 0.03, "below_conduction_band_eV": 0.27, "kind": "shallow acceptor"}], "formation_energy_with_fermi_level_at_valence_band_top_eV": {"+1": 4.32, "0": 3.59, "-1": 3.62}, "formation_energy_with_fermi_level_in_mid_gap_eV": 3.47, "growth_for_these_energies": {"favours_the_defect": "most", "chemical_potentials_from_elements_at_0_K_eV": {"N": -1.03, "Se": -0.65}, "in_equilibrium_with": ["the phases into which the crystal would decompose, in its place", "elemental As", "elemental Hg", "N₂ gas at 1000 K and 1 bar", "solid InAs from the Materials Project", "solid HgIn₃AsSe₄ (structure by analogy)"]}}, "ground_state": {"method": "r²SCAN+rVV10", "program": "our DFT code", "energy_above_hull_meV_per_atom": 10, "magnetic_order": "none"}, "notes_on_the_results": {"notes": ["Aligned by the mean electrostatic potential, HSE06's valence-band top lies 0.15 eV below r²SCAN+rVV10's, and its conduction-band bottom 0.14 eV above r²SCAN+rVV10's, whose gap is 0.01 eV with the supercell's settings. Since its bands meet or nearly do, r²SCAN+rVV10's edges needn't be the same states as HSE06's, so whatever rests on them is rough. Spin–orbit coupling is left out, and may narrow that gap by up to a few tenths of an eV. Unless it is said below, a deep level stays put while those edges move, so its depth changes by that edge's shift.", "The level (0/−1) is shallow: no deeper state of its hole was found by a search that began in PBEsol, and a hydrogen-like model with a calculated band mass of 0.51 free-electron masses binds it by roughly 0.031 eV. No positive state was found to be stable in the gap (though the crossing (+1/−1) lies only 0.35 eV inside the valence band).", "At a charge of −1, it has 1 In at 2.14 Å and 3 Hg at 2.25 Å, where Se had 1 In at 2.60 Å and 3 Hg at 2.72 Å.", "At a charge of +1 it or the atoms near it can rearrange, but the best such structure that was found misses being stable by 0.73 eV where it comes nearest: it has 1 Se at 1.95 Å, 1 In at 2.21 Å and 2 Hg at 2.25 to 2.48 Å, where Se had 1 In at 2.60 Å and 3 Hg at 2.72 Å (of which 1 Hg is now 4.46 Å away), and lies 1.3 Å off the site, and one Se atom has moved 1.2 Å towards the defect's site.", "These energies put the crystal 10 meV per atom above its competing phases of other formulas, which is within the functional's error, so it is taken as level with them, which narrows the chemical potentials' range or fixes them.", "With so narrow a gap in r²SCAN the bands are far from parabolic, so the band mass is rough, and so is a shallow level's depth. Only the nearest neighbours are listed, so longer bonds may be left out.", "The remaining notes are on the crystal's structure and ground state.", "The ground state's bands, in r²SCAN+rVV10, touch or overlap only slightly, and that functional can close a real gap."]}, "run_times": {"this_property": ["Our DFT code, r²SCAN single point, 2 runs (10 atoms): 14 s (49 k-points) and 35 s (361 k-points) on 4 vCPUs (AMD EPYC).", "Our DFT code, r²SCAN single point with band energies, 2 runs (10 atoms, 196 k-points): 16 s (bands at 88 k-points) and 42 s (bands at 280 k-points) on 16 vCPUs (AMD EPYC).", "Our DFT code, r²SCAN single point with band energies (10 atoms, 196 k-points, bands at 3 k-points): 23 s on 4 vCPUs (AMD EPYC).", "Our DFT code, HSE06 single point (10 atoms, 64 k-points): 71 s on 16 vCPUs (AMD EPYC).", "Our DFT code, HSE06 single point with band energies, 2 runs (10 atoms, 64 k-points, bands at 3 k-points): 86 s to 1.9 min each on 16 vCPUs (AMD EPYC).", "Our DFT code, r²SCAN single point with band energies (10 atoms, 100 k-points, bands at 4 k-points): 10 s on 4 vCPUs (AMD EPYC).", "Our DFT code, r²SCAN DFPT permittivity and Born charges with their ground state (10 atoms, 25 k-points): 10 min on 4 vCPUs (Intel Xeon Platinum 8488C).", "Our DFT code, r²SCAN DFPT Γ-point phonons with their ground state (10 atoms, 25 k-points): 34 min on 4 vCPUs (AMD EPYC).", "pydefect, finite-size charge corrections, 9 runs: 2 to 3 s each on 4 vCPUs (AMD EPYC), summing to 22 s.", "Its runs, timed or not, include those on the perfect crystal, and any on an element, but not those behind its hull of competing phases."]}}